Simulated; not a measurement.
{"formula": "BaAgPuO5", "space_group": "C2/c", "property": "Bader charges", "method": {"name": "r²SCAN+U (U = 1 eV on Pu), with Bader's analysis of the density", "program": "our DFT code", "known_error": "In our tests on over 100 crystals, our DFT code's and VASP's mean charges of an element differed by 0.01 e in the median, and by about 0.3 e at most, in perchlorates, where our DFT code's match a calculation with all the electrons."}, "notes": ["Sites are numbered by element in the order of the structure's list, and are given only where an element's atoms differ by 0.05 e or more.", "A Bader charge is not an oxidation state: in a salt it's usually smaller, and in an alloy it also counts how the atoms share the space.", "Our own script averages the atoms' charges, and gives any maximum of the density on a bond between two like atoms of a non-metal or metalloid to those atoms.", "The values leave out spin–orbit coupling.", "The remaining notes are on the crystal's structure and ground state.", "With spin–orbit coupling a gap in r²SCAN+U is usually too narrow, so it needn't be nearer the real one than the gap without.", "r²SCAN+U can choose the wrong magnetic order, or give one to a crystal that really has none."], "caution": "The crystal's structure or ground state is in some doubt; see the notes after the results.", "values": {"mean_charges_e": {"Ag": 0.73, "Ba": 1.65, "Pu": 2.73, "O": -1.02}, "charges_of_unlike_sites_e": {"O1": -1.08, "O2": -0.94, "O3": -1.07}, "mean_basin_volumes_Å3": {"Ag": 21.4, "Ba": 25.9, "Pu": 13.2, "O": 15.4}}, "structure": {"cell": {"a": 7.792, "b": 9.877, "c": 8.118, "beta": 115.83}, "sites": [["Ag", "4e", 0, 0.0132, 0.25], ["Ba", "4e", 0, 0.4289, 0.25], ["Pu", "4c", 0.25, 0.25, 0], ["O", "4e", 0, 0.7061, 0.25], ["O", "8f", 0.0964, 0.199, 0.1134], ["O", "8f", 0.2193, 0.4453, 0.0615]], "relaxed_in": "r²SCAN+U (U = 1 eV on Pu)", "starting_structure": "a calculated one from the Alexandria database"}, "ground_state": {"method": "r²SCAN+U", "program": "our DFT code", "energy_above_hull_meV_per_atom": 98, "magnetic_order": "antiferromagnetic"}, "notes_on_the_results": {"notes": ["The basins leave out 2% of the cell, where the density is under 0.001 electrons per bohr³.", "The remaining notes are on the crystal's structure and ground state.", "The ground state's moments on plutonium are the spins alone, without the orbital moments that spin–orbit coupling brings. The real moments on plutonium, and their order, may be quite different, or they may vanish."]}, "run_times": {"this_property": ["Our DFT code, r²SCAN+U single point with Bader charges (16 atoms, 144 k-points, spin-polarised): 62 s on 16 vCPUs (Intel Xeon)."]}}